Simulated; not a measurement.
{"formula": "C7H8N2S", "space_group": "P2_1/c", "property": "band gap", "method": {"name": "HSE06, without phonons or spin–orbit coupling, but for the values that name the coupling", "program": "dft", "known_error": ""}, "notes": ["Coordinates of k are in the reciprocal axes of the conventional cell."], "structure": {"cell": {"a": 6.02, "b": 11.398, "c": 9.87, "beta": 90.68}, "sites": [["C", "4e", 0.0963, 0.0531, 0.316], ["C", "4e", 0.0873, 0.6253, 0.1541], ["C", "4e", 0.151, 0.0566, 0.1815], ["C", "4e", 0.1714, 0.6819, 0.2667], ["C", "4e", 0.3404, 0.1352, 0.7942], ["C", "4e", 0.3575, 0.7378, 0.7762], ["C", "4e", 0.3869, 0.1157, 0.6423], ["H", "4e", 0.1592, 0.636, 0.0546], ["H", "4e", 0.1843, -0.0007, 0.3892], ["H", "4e", 0.1927, 0.1893, 0.8098], ["H", "4e", 0.2802, 0.0083, 0.1311], ["H", "4e", 0.2402, 0.1315, 0.579], ["H", "4e", 0.3196, 0.0528, 0.8494], ["H", "4e", 0.4417, 0.0255, 0.6228], ["H", "4e", 0.4438, 0.7371, 0.5696], ["N", "4e", 0.4341, 0.698, 0.8914], ["N", "4e", 0.4582, 0.6973, 0.6629], ["S", "4e", 0.0221, 0.6466, 0.409]], "relaxed_in": "r²SCAN+rVV10", "starting_structure": "a measured one from the Crystallography Open Database"}, "values": {"band_gap_eV": 3.74, "gap_type": "direct", "valence_top_at": "zone-boundary point k = (0.5, 0, 0)", "conduction_bottom_at": "zone-boundary point k = (0.5, 0, 0)", "least_direct_gap_eV": 3.74, "band_gap_with_spin_orbit_eV": 3.74}, "ground_state": {"method": "r²SCAN+rVV10", "program": "dft", "energy_above_hull_meV_per_atom": 216, "band_gap_eV": 2.85, "magnetic_order": "none"}, "notes_on_the_results": {"notes": ["Spin–orbit coupling doesn't change the gap in r²SCAN on this structure, and so is taken not to change HSE06's."]}, "run_times": {"this_property": ["HSE06 single point with band energies (72 atoms, 16 k-points, bands at 4 k-points): 28 s on 32 vCPUs (AMD EPYC).", "r²SCAN single point, 2 runs (72 atoms): 10 s (16 k-points) and 14 s (60 k-points) on 16 vCPUs.", "r²SCAN single point with band energies, 3 runs (72 atoms, 16 k-points): from 10 s (bands at 17 k-points) to 21 s (bands at 65 k-points) on 16 vCPUs (AMD EPYC), summing to 44 s.", "r²SCAN+SOC single point with band energies (72 atoms, 16 k-points, with a search for the band edges over many further k-points): 49 s on 16 vCPUs (Intel Xeon).", "Together these used 46 vCPU-minutes.", "Of these, the runs added for a study of the band edges with spin–orbit coupling (methods run: r²SCAN, r²SCAN+SOC) used 31 vCPU-minutes.", "A calculation may also rest on runs that weren't added for it."]}}